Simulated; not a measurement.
{"formula": "Cs3La3UTe8", "space_group": "R-3m", "property": "orbital make-up of the electronic states", "method": {"name": "r²SCAN+rVV10, with Löwdin's projections of the states", "program": "our DFT code", "known_error": "In our tests on 61 crystals, our DFT code and VASP agreed within 0.05 eV on a centre and 1 point on a share nine times in ten, but another choice of orbitals often changes a share by 10 to 60% of itself, and typically moves a centre by 0.1 eV, or by 0.3 for an early metal's d and 0.7 for a metal's p."}, "notes": ["Our DFT code projects the states on free atoms' orbitals, made orthogonal by Löwdin's method, and our own script averages over energy, so counts and shares are approximate.", "A shell's centre is the mean energy of the middle 80% of its filled states, over all its element's atoms, and its marks are the means around their 10% and 90% points. Its count includes its share of the bonds, so a formally empty shell has one too.", "Energies are from the valence-band top, and states are counted down to −12 eV, or −17 for Cs 5p, La 5d, U 6d, Te 5s and Te 5p. A shell may have gaps between its marks, so its centre is a mean and needn't be a level. Weight in a distant band can pull a mark far out, and the centre too.", "In reality the 5f states of U are much changed by spin–orbit coupling and by correlation, which are left out, so their figures are only a rough guide.", "The shares of the highest filled and the lowest empty state are means over any states that are degenerate with them. Those within 0.3 eV can differ, since a flatter band nearby can outweigh that state.", "The rest of the states lies in shells that aren't named, such as most elements' outer s, or in no orbital, as between the atoms. Most metals' empty p shells aren't projected on, so their neighbours' counts and shares take in part of that weight.", "The empty d shell of Cs isn't projected on, so the other atoms' shares take in part of that weight.", "The d shells of La and U are wide enough to take in part of the neighbours' states, so their weight in the filled states can be too high.", "The f shell of La is empty in the free atom, so its count is mixed in from other states, and its weight in the filled states depends much on the projection.", "These states are calculated without spin–orbit coupling, which would split Cs 5p and Te 5p.", "The remaining notes are on the crystal's structure and ground state.", "A partly filled 5f shell has several states in r²SCAN, and a calculation can end in one that is up to 0.1 eV per atom above the lowest, with another gap and another ranking of the magnetic orders.", "The ground state's moments on uranium are the spins alone, without the orbital moments that spin–orbit coupling brings. The real moments on uranium, and their order, may be quite different, or they may vanish.", "With moments on an open 5f shell, the gap in r²SCAN+rVV10 was typically one to two thirds of HSE06's in our tests, both without spin–orbit coupling, which may narrow them.", "With spin–orbit coupling a gap in r²SCAN+rVV10 is usually too narrow, so it needn't be nearer the real one than the gap without.", "r²SCAN+rVV10 can choose the wrong magnetic order, or give one to a crystal that really has none."], "caution": "The crystal's structure or ground state is in some doubt; see the notes after the results.", "values": {"filled_shells": {"Cs 5p": {"electrons_per_atom": 6.0, "centre_eV": -8.64, "lower_mark_eV": -9.0, "upper_mark_eV": -8.5}, "La 5d": {"electrons_per_atom": 1.8, "centre_eV": null, "lower_mark_eV": null, "upper_mark_eV": -1.2}, "La 4f": {"electrons_per_atom": 0.2, "centre_eV": -1.09, "lower_mark_eV": -3.2, "upper_mark_eV": -0.6}, "U 6d": {"electrons_per_atom": 2.4, "centre_eV": null, "lower_mark_eV": null, "upper_mark_eV": -1.5}, "U 5f": {"electrons_per_atom": 2.9, "centre_eV": -0.57, "lower_mark_eV": -1.4, "upper_mark_eV": -0.1}, "Te 5s": {"electrons_per_atom": 1.7, "centre_eV": -10.12, "lower_mark_eV": -10.4, "upper_mark_eV": -9.4}, "Te 5p": {"electrons_per_atom": 4.7, "centre_eV": -1.63, "lower_mark_eV": -2.6, "upper_mark_eV": -0.8}}, "shares_within_0.3_eV_of_the_valence_band_top_percent": {"U 5f": 75, "Te 5p": 20, "La 5d": 2, "La 4f": 1, "the rest": 1}, "shares_within_0.3_eV_of_the_conduction_band_bottom_percent": {"U 5f": 77, "Te 5p": 15, "La 5d": 3, "La 4f": 1, "the rest": 2}, "shares_of_the_highest_filled_state_percent": {"U 5f": 56, "Te 5p": 39, "La 4f": 3, "the rest": 1}, "shares_of_the_lowest_empty_state_percent": {"U 5f": 74, "Te 5p": 17, "La 4f": 2, "La 5d": 1, "Te 5s": 1, "the rest": 4}, "other_spins_edge_below_the_valence_band_top_eV": 0.46, "other_spins_edge_above_the_conduction_band_bottom_eV": 0.81, "top_and_bottom_have_opposite_spins": false}, "structure": {"cell": {"a": 9.295, "c": 26.954}, "sites": [["Cs", "9d", 0.5, 0, 0.5], ["La", "9e", 0.5, 0, 0], ["U", "3a", 0, 0, 0], ["Te", "6c", 0, 0, 0.2671], ["Te", "18h", 0.1601, 0.8399, 0.0639]], "relaxed_in": "r²SCAN+rVV10", "starting_structure": "a calculated one from the Alexandria database"}, "ground_state": {"method": "r²SCAN+rVV10", "program": "our DFT code", "energy_above_hull_meV_per_atom": 33, "magnetic_order": "ferromagnetic", "kind_of_order_is_decided_in_this_method": false}, "notes_on_the_results": {"notes": ["Part of La 5d lies far down, among the s bands, which pull its lower mark down to −8.7 eV, and can pull its centre too, which comes out at −2.39 eV, so neither is given as a value.", "Part of U 6d lies far down, among the s bands, which pull its lower mark down to −10.1 eV, and can pull its centre too, which comes out at −2.92 eV, so neither is given as a value.", "The highest energy at which Cs 5p holds most of the states is −8.34 eV, and the next band begins 5.15 eV above that.", "The remaining notes are on the crystal's structure and ground state.", "A distortion to a lower symmetry shifts atoms by up to 0.03 Å, which is averaged out in the structure that is given."]}, "run_times": {"this_property": ["Our DFT code, r²SCAN+rVV10 single point with density of states (15 atoms, 100 k-points, 448-point k-mesh for the density of states, spin-polarised): 8.9 min on 32 vCPUs (AMD EPYC)."]}}